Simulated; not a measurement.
{"formula": "Hf4TiN5", "space_group": "I4/m", "property": "orbital make-up of the electronic states", "method": {"name": "r²SCAN, with Löwdin's projections of the states", "program": "our DFT code", "known_error": "In our tests on 61 crystals, our DFT code and VASP agreed within 0.05 eV on a centre and 1 point on a share nine times in ten, but another choice of orbitals often changes a share by 10 to 60% of itself, and typically moves a centre by 0.1 eV, or by 0.3 for an early metal's d and 0.7 for a metal's p."}, "notes": ["Our DFT code projects the states on free atoms' orbitals, made orthogonal by Löwdin's method, and our own script averages over energy, so counts and shares are approximate.", "A shell's centre is the mean energy of the middle 80% of its filled states, over all its element's atoms, and its marks are the means around their 10% and 90% points. Its count includes its share of the bonds, so a formally empty shell has one too.", "What a shell has below the lowest energy that is counted, as in the 2s bands of N, O and F, is left out, so its count can be short.", "Energies are from the Fermi level, and states are counted down to −12 eV. A shell may have gaps between its marks, so its centre is a mean and needn't be a level. Weight in a distant band can pull a mark far out, and the centre too.", "Densities of states are of both spins, and are converged to about 5%, except beside narrow peaks and in dips. Those at the Fermi level are averaged over about 0.1 eV, so beside a steep edge they take in its tail.", "The rest of the states lies in shells that aren't named, such as most elements' outer s, or in no orbital, as between the atoms. Most metals' empty p shells aren't projected on, so their neighbours' counts and shares take in part of that weight.", "These states are calculated without spin–orbit coupling, which would split Hf 5d."], "caution": "The crystal's structure or ground state is in some doubt; see the notes after the results.", "structure": {"cell": {"a": 7.09, "c": 4.479}, "sites": [["Hf", "8h", 0.2015, 0.3961, 0], ["Ti", "2a", 0, 0, 0], ["N", "2b", 0, 0, 0.5], ["N", "8h", 0.0994, 0.6994, 0]], "relaxed_in": "r²SCAN", "starting_structure": "a calculated one from the Alexandria database"}, "values": {"filled_shells": {"Hf 5d": {"electrons_per_atom": 2.4, "centre_eV": -4.92, "lower_mark_eV": -7.6, "upper_mark_eV": -0.7}, "Ti 3d": {"electrons_per_atom": 2.6, "centre_eV": -3.05, "lower_mark_eV": -6.5, "upper_mark_eV": -0.2}, "N 2p": {"electrons_per_atom": 4.2, "centre_eV": -5.78, "lower_mark_eV": -7.5, "upper_mark_eV": -4.0}}, "states_at_the_fermi_level_per_eV_per_atom": 0.3, "mean_states_per_eV_per_atom_in_ranges_from_the_fermi_level": {"−1.5 to 0 eV": 0.24, "−0.3 to 0 eV": 0.33, "0 to 0.3 eV": 0.31, "0 to 1.5 eV": 0.41}, "shares_at_the_fermi_level_percent": {"Hf 5d": 48, "Ti 3d": 34, "N 2p": 15, "the rest": 3}, "states_at_the_fermi_level_per_eV_per_atom_of_its_element": {"Hf 5d": 0.36, "Ti 3d": 1.03, "N 2p": 0.09}}, "ground_state": {"method": "r²SCAN", "program": "our DFT code", "energy_above_hull_meV_per_atom": 37, "magnetic_order": "ferromagnetic"}, "notes_on_the_results": {"notes": ["Within 1.5 eV of the Fermi level the density of states, per eV and atom and averaged over about 0.1 eV, is highest (0.52) at +0.85 eV. Within 1.5 eV of the Fermi level it is lowest (0.15) at the lower end of that range.", "The remaining notes are on the crystal's structure and ground state.", "DFT often gives a metal weak moments that the real one lacks, so this one's may not be real."]}, "run_times": {"this_property": ["Our DFT code, r²SCAN single point with density of states, 2 runs (10 atoms, 17×17×17 k-mesh for the density of states, spin-polarised): 71 s (9×9×9 k-mesh) and 1.9 min (14×14×14 k-mesh) on 16 vCPUs (AMD EPYC)."]}}